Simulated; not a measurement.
{"formula": "Y12Ni6Pb", "space_group": "Im-3", "property": "electric field gradients and quadrupole couplings", "method": {"name": "r²SCAN", "program": "our DFT code", "known_error": "In our tests on 74 crystals, none a known magnet or with a U, 83 quadrupole couplings lay typically 10% from the measured ones, but small ones can be far off, and in four salts with nearly degenerate d orbitals Fe's Mössbauer splittings were mostly 1.6 to 3 times too large."}, "notes": ["The gradients are for atoms at rest. Vzz is the tensor's principal value of largest size. A coupling is the size of eQVzz/h, for the isotope's tabulated quadrupole moment Q (Stone, IAEA, INDC(NDS)-0833, 2021).", "Spin–orbit coupling is left out, which can move the gradients at and beside Pb. In our tests it moved some heavy elements' by next to nothing, and Bi's in Bi₂Se₃ by over half.", "The gradient at Ni is less sure than the known error says. In our repeats of gradients over 0.3 × 10²¹ V/m² that passed our other checks, our DFT code's and VASP's sizes differed by over a quarter at 17 of 48 sites of Ni and 12 of 44 of Ir, against 4% of all others.", "The gradients are those of the magnetic state, whose order, uneven filling of the orbitals or slight distortion can give a site a gradient or an asymmetry that the structure's symmetry forbids. Where it makes a site's atoms differ, the largest is given. An NQR line leaves out the hyperfine field of that order, which would split it."], "caution": "Some of these results are doubtful; see the notes after them.", "structure": {"cell": {"a": 9.753}, "sites": [["Y", "24g", 0, 0.1895, 0.3053], ["Ni", "12e", 0.1199, 0, 0.5], ["Pb", "2a", 0, 0, 0]], "relaxed_in": "r²SCAN", "starting_structure": "a calculated one from the Materials Project"}, "values": {"sites": {"Y": {"Vzz_1e21_V_per_m2": -4.07, "asymmetry": 0.1}, "Ni": {"Vzz_1e21_V_per_m2": -5.98, "asymmetry": 0.86, "Vzz_axis": "along ⟨100⟩", "isotope": "61Ni", "quadrupole_coupling_size_MHz": 23.4, "highest_NQR_line_MHz": 13.1}, "Pb": {"Vzz_1e21_V_per_m2": 0.0}}}, "ground_state": {"method": "r²SCAN", "program": "our DFT code", "energy_above_hull_meV_per_atom": 0, "magnetic_order": "ferromagnetic", "kind_of_order_is_decided_in_this_method": false}, "notes_on_the_results": {"notes": ["By Löwdin's projections, Ni's d orbitals hold 8.89 electrons, and dxy + dx²−y² − (dxz + dyz)/2 − dz² is −0.02, with z along the axis of Vzz. These counts move charge from anions to cations, so they compare only between sites with like neighbours, and to about 0.03 electron. A positive imbalance makes Vzz more positive, but uneven p orbitals, which aren't counted, often outweigh it.", "At Y, a coarser mesh of k-points may change the gradient by up to a quarter, or by 0.04 × 10²¹ V/m² where it is small.", "Where the asymmetry is near 1, Vzz's sign and axis say little.", "The remaining notes are on the crystal's structure and ground state.", "The magnetic order is undecided, since a rougher run with opposed spins, which are slight within the atomic spheres, ended near or below parallel spins and wasn't followed up. DFT often gives a metal weak moments that the real one lacks, so this one's may not be real."]}, "run_times": {"this_property": ["Our DFT code, r²SCAN single point with electric field gradients, 2 runs (19 atoms, spin-polarised): 45 s (6×6×6 k-mesh) and 71 s (8×8×8 k-mesh) on 16 vCPUs (AMD EPYC).", "Our DFT code, r²SCAN single point (19 atoms, 6×6×6 k-mesh, spin-polarised): 54 s on 16 vCPUs (AMD EPYC).", "Together these used 45 vCPU-minutes."]}}